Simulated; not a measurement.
{"formula": "La3Y13O24", "space_group": "P1", "property": "second-order optical susceptibility", "method": {"name": "r²SCAN perturbation theory to third order, for the electrons at low frequency with the ions held", "program": "The DFT code, with our own scripts for the figures over directions", "known_error": "In our tests on 17 crystals with gaps over 1.5 eV in r²SCAN, a main entry was typically 15% from the one measured with infrared light and at worst 3 times it, in NaNO₂, and small entries were far rougher."}, "notes": ["The response has local fields but no excitons, and keeps r²SCAN's own gap, which is about 4.3 eV on its k-mesh, though a mesh can miss the band edges.", "d is half of χ⁽²⁾, in Voigt's notation with x along a and y in the plane of a and b. Symmetry, and Kleinman's at low frequency, gives the entries that aren't listed, and all change sign in the inverted crystal.", "A powder's d is Kurtz and Perry's root mean square over orientations, which ignores phase matching. The largest d is a size, without its sign.", "Miller's ratio is the powder's d over the cube of the mean linear susceptibility.", "The remaining notes are on the crystal's structure and ground state.", "The gap in r²SCAN is typically 20 to 30% too narrow, by our tests."], "structure": {"cell": {"a": 9.263, "b": 9.329, "c": 9.332, "alpha": 109.59, "beta": 109.28, "gamma": 109.35}, "sites": [["La", "1a", 0, 0, 0], ["La", "1a", 0.0277, 0.2178, 0.7434], ["La", "1a", 0.8031, 0.5248, 0.7754], ["Y", "1a", 0.0298, 0.7141, 0.2499], ["Y", "1a", 0.0654, 0.5035, 0.5595], ["Y", "1a", 0.251, 0.4723, 0.2846], ["Y", "1a", 0.2784, 0.2477, 0.5244], ["Y", "1a", 0.2828, 0.7508, 0.0289], ["Y", "1a", 0.315, 0.0319, 0.7738], ["Y", "1a", 0.4907, 0.9922, 0.4887], ["Y", "1a", 0.5254, 0.7843, 0.8089], ["Y", "1a", 0.5292, 0.2795, 0.3062], ["Y", "1a", 0.5603, 0.4986, 0.061], ["Y", "1a", 0.7414, 0.9621, 0.2731], ["Y", "1a", 0.7752, 0.7443, 0.5192], ["Y", "1a", 0.777, 0.2506, 0.036], ["O", "1a", 0.0053, 0.2168, 0.4729], ["O", "1a", 0.0113, 0.491, 0.3025], ["O", "1a", 0.0199, 0.2714, 0.0092], ["O", "1a", 0.0481, 0.9669, 0.7537], ["O", "1a", 0.0521, 0.4916, 0.7968], ["O", "1a", 0.0568, 0.7879, 0.05], ["O", "1a", 0.2348, 0.9761, 0.4935], ["O", "1a", 0.2585, 0.221, 0.2672], ["O", "1a", 0.2725, 0.7852, 0.7898], ["O", "1a", 0.2908, 0.716, 0.2663], ["O", "1a", 0.3218, 0.2912, 0.7936], ["O", "1a", 0.3216, 0.5208, 0.5624], ["O", "1a", 0.5067, 0.7047, 0.0151], ["O", "1a", 0.5075, 0.5187, 0.2849], ["O", "1a", 0.5156, 0.0172, 0.2525], ["O", "1a", 0.5337, 0.2354, 0.0565], ["O", "1a", 0.5392, 0.2655, 0.5557], ["O", "1a", 0.5539, 0.0152, 0.757], ["O", "1a", 0.7268, 0.7386, 0.744], ["O", "1a", 0.7357, 0.9749, 0.5239], ["O", "1a", 0.7688, 0.4758, 0.9984], ["O", "1a", 0.7748, 0.0185, 0.0664], ["O", "1a", 0.8069, 0.5049, 0.5045], ["O", "1a", 0.8188, 0.7588, 0.2952]], "relaxed_in": "r²SCAN", "starting_structure": "a guess, made by putting other elements into another crystal's structure, and relaxing or resizing it with learned potentials"}, "values": {"powder_d_pm_per_V": 0.23, "largest_d_with_pump_and_harmonic_polarised_alike_pm_per_V": 0.35, "light_polarised_for_that_d": "at θ = 85° from z and φ = −5° from x", "d_pm_per_V": {"d11": 0.34, "d22": 0.22, "d12": -0.2, "d33": -0.16, "d14": -0.11, "d23": -0.07, "d13": -0.05, "d16": -0.04, "d32": -0.04, "d31": 0.02}, "refractive_indices_for_light_polarised": {"at θ = 82° from z and φ = −164° from x": 1.952, "at θ = 82° from z and φ = −72° from x": 1.954, "at θ = 12° from z and φ = 62° from x": 1.954}, "miller_ratio_pm_per_V": 0.01}, "ground_state": {"method": "r²SCAN", "program": "dft", "energy_above_hull_meV_per_atom": 16, "magnetic_order": "none"}, "run_times": {"this_property": ["r²SCAN DFPT Raman tensors and χ⁽²⁾ with their ground state (40 atoms, 2×2×2 k-mesh, further k-points of its own for the field's response): 8.6 min on 16 vCPUs (Intel Xeon)."]}}